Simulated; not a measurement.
{"formula": "CaMnSiO4", "space_group": "Cmcm", "property": "refractive index and optical absorption", "method": {"name": "r²SCAN+U by independent particles, moved to HSE06's gap, without excitons, local fields, phonons or spin–orbit coupling", "program": "dft", "known_error": "We have no test on magnets, and in our tests on 54 other crystals with direct gaps over 1.2 eV, it missed the refractive index measured below the gap by 3% on average."}, "notes": ["In a magnet one shift for all transitions is crude, and those within an ion's own shell, which colour many such crystals, are missing.", "The onsets share the error of HSE06's gap. We have no test on such salts of divalent manganese, and in our tests on ten ionic halides without moments, to which it gave 4 to 6 eV, HSE06 was 1.1 to 2.6 eV narrower than the measured band gap.", "The remaining notes are on the crystal's structure and ground state.", "In our tests on oxides of divalent Mn or Ni, the gap in r²SCAN with a U was mostly too narrow, by up to 1.8 eV.", "r²SCAN+U can choose the wrong magnetic order, or give one to a crystal that really has none."], "caution": "The crystal's structure or ground state is in some doubt; see the notes after the results.", "structure": {"cell": {"a": 5.907, "b": 9.045, "c": 6.501}, "sites": [["Ca", "4a", 0, 0, 0], ["Mn", "4c", 0, 0.3341, 0.25], ["Si", "4c", 0, 0.642, 0.25], ["O", "8f", 0, 0.2557, 0.5446], ["O", "8g", 0.2182, 0.5272, 0.25]], "relaxed_in": "r²SCAN+U (U = 1.7 eV on Mn)", "starting_structure": "a calculated one from the Alexandria database"}, "values": {"refractive_index_at_long_wavelengths": 1.75, "electronic_permittivity": 3.05, "refractive_index_at_589_nm": 1.77, "refractive_index_at_589_nm_by_polarisation": {"along a": 1.75, "along b": 1.79, "along c": 1.77}, "birefringence_at_long_wavelengths": 0.035, "birefringence_at_589_nm": 0.036, "abbe_number": 47, "onset_of_direct_absorption_at_1_per_μm_eV": 5.15, "onset_above_band_gap_eV": 0.74, "onset_of_direct_absorption_at_10_per_μm_eV": 6.05, "direct_absorption_at_589_nm_per_μm": 0, "efficiency_of_an_ideal_solar_cell_0.5_μm_thick_by_direct_absorption_percent": 0.0}, "measured": ["Measured on CaMnSiO4 (glaucochroite, olivine type, Pnma): refractive index 1.736 (at 589 nm, greatest principal value, synthetic).", "Measured on CaMnSiO4 (glaucochroite, olivine type, Pnma): refractive index 1.685 (at 589 nm, least principal value, synthetic).", "Measured on CaMnSiO4 (glaucochroite, Pnma): refractive index 1.686 (at 589 nm, least principal value).", "Measured on CaMnSiO4 (glaucochroite, Pnma): refractive index 1.736 (at 589 nm, greatest principal value).", "Measured on CaMnSiO4 (Pnma): refractive index 1.722 (at 589 nm, middle principal value, prism method).", "Measured on CaMnSiO4 (glaucochroite, Pnma): refractive index 1.734 (at 589 nm, greatest principal value).", "Measured on CaMnSiO4 (glaucochroite, olivine type, Pnma): size of the birefringence 0.051 (at 589 nm, natural mineral).", "Measured on CaMnSiO4 (glaucochroite, olivine type, Pnma): size of the birefringence 0.055 (single crystal, at 589 nm, slag crystals, slightly off-stoichiometric with minor Mg, polarizing microscope)."], "ground_state": {"method": "r²SCAN+U", "program": "dft", "energy_above_hull_meV_per_atom": 44, "magnetic_order": "antiferromagnetic"}, "notes_on_the_results": {"notes": ["Every transition is moved up by 0.96 eV, which makes the least direct gap 4.79 eV, as in HSE06. The band gap in HSE06 is 4.41 eV, and without phonons nothing is absorbed between the two.", "The transition across r²SCAN+U's least direct gap is forbidden or nearly so: its Kane energy 2|p|²/m is under 0.01 eV. The first transition at that point whose mean Kane energy is 1 eV or more lies 0.82 eV higher.", "Direct absorption that is under 1 per μm, but can still matter in a thick piece, begins at the least direct gap of 4.79 eV.", "Some polarisation reaches 1 per μm at 4.93 eV, and at 5.54 eV all of them do, a spread of 0.61 eV. By axis, it is first reached at 5.54 eV along a, 4.93 eV along b and 5.17 eV along c.", "Up to 12 eV, the mean ε₂, smoothed by 0.1 eV, has peaks of 2.2 at 7.7 eV and 3.2 at 10.7 eV.", "The remaining notes are on the crystal's structure and ground state.", "The crystal lies 44 meV per atom above another structure of this formula, one from the Materials Project in space group Pnma."]}, "run_times": {"this_property": ["HSE06 single point with band energies (28 atoms, 18 k-points, bands at 7 k-points, spin-polarised): 36 s on 16 vCPUs (AMD EPYC).", "r²SCAN+U single point with independent-particle optics (28 atoms, 120 k-points, 224 bands, k·p interpolation between the k-points, spin-polarised): 1.7 min on 16 vCPUs (AMD EPYC).", "r²SCAN+U single point with independent-particle optics (28 atoms, 120 k-points, 1 k-point for the optics, 87 empty bands, spin-polarised): 50 s on 16 vCPUs (AMD EPYC).", "Together these used 50 vCPU-minutes."]}}